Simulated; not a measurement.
{"formula": "HfZrV4", "space_group": "F222", "property": "relaxed structure and formation energy", "method": {"name": "r²SCAN", "program": "dft", "known_error": "On magnetic metals in our tests, it missed measured formation enthalpies by 0.08 eV per atom and volumes by 2% on average. Its competing phases and elements may have used any of our builds. Put on one zero, their energies agreed within 0.13 meV per atom in nine of ten, but about one magnetic run in fifty ended in another state."}, "notes": ["A learned potential took the relaxation's first steps, and DFT finished it. No distortion of lower symmetry was looked for, except any that an order of spins or orbitals brings, so the crystal may be unstable against one.", "The values with spin–orbit coupling rest on a further run, with no atom moved and the spins started along c. All the others leave it out.", "The hull is built from a list of measured and predicted phases of these elements, in the same method. Most of those were relaxed by a learned potential and then loosely by DFT, which in a few left the potential's cell as it was.", "In our tests the cohesive energies of 22 transition metals missed by 0.4 eV per atom on average, and a compound carries its elements' errors in proportion.", "The states at the Fermi level are averaged over about 0.1 eV.", "The formation energy is relative to hcp Hf, ω-Zr (lower in r²SCAN than its usual form) and bcc V.", "r²SCAN can give a metal moments that are too large, or that the real one lacks, and can choose the wrong order."], "caution": "Some of these results are doubtful; see the notes after them.", "structure": {"cell": {"a": 6.838, "b": 7.723, "c": 7.737}, "sites": [["Hf", "4a", 0, 0, 0], ["Zr", "4c", 0.25, 0.25, 0.25], ["V", "16k", 0.125, 0.128, 0.6223]], "relaxed_in": "r²SCAN", "before_relaxation": {"source": "a calculated one from the Materials Project", "space_group": "F-43m", "cell": {"a": 7.336}, "sites": [["Hf", "4a", 0, 0, 0], ["Zr", "4c", 0.25, 0.25, 0.25], ["V", "16e", 0.6251, 0.6251, 0.6251]]}}, "values": {"formation_energy_eV_per_atom": 0.041, "energy_above_hull_meV_per_atom": 49, "cohesive_energy_eV_per_atom": 5.08, "band_gap_eV": 0.0, "states_at_fermi_level_per_eV_per_atom": 1.1, "unenhanced_sommerfeld_coefficient_mJ_per_K2_per_mol_of_atoms": 2.58, "density_g_per_cm3": 7.7, "volume_Å3_per_atom": 17.03, "magnetic_order": "antiferromagnetic", "kind_of_order_is_decided_in_this_method": true, "net_moment_μB_per_formula_unit": 0.0, "formation_energy_with_spin_orbit_eV_per_atom": 0.039, "band_gap_with_spin_orbit_eV": 0.0, "states_at_fermi_level_with_spin_orbit_per_eV_per_atom": 1.1, "dimensions_of_bonding": 3, "is_polar": false, "nearest_neighbours_Å": {"V–V": 2.54, "Zr–V": 2.9, "Hf–V": 2.91}, "neighbours": {"Hf": "12 V (4 at 2.91, 4 at 3.14 and 4 at 3.20 Å) and 4 Zr at 3.22 Å", "Zr": "12 V (4 at 2.90, 4 at 3.15 and 4 at 3.20 Å) and 4 Hf at 3.22 Å", "V": "6 V at 2.54 to 2.74 Å, 3 Zr (1 at 2.90, 1 at 3.15 and 1 at 3.20 Å) and 3 Hf (1 at 2.91, 1 at 3.14 and 1 at 3.20 Å) [icosahedron]"}, "lowest_mixture_of_other_formulas": [{"formula": "V", "share_of_atoms": 0.667}, {"formula": "HfZr2", "space_group": "P6/mmm", "share_of_atoms": 0.25, "formation_energy_eV_per_atom": -0.03, "structure_is_from": "OQMD"}, {"formula": "Hf", "share_of_atoms": 0.083}], "energy_above_that_mixture_meV_per_atom": 49}, "measured": ["Measured on Hf0.5Zr0.5V2 (alloy, Laves phase, Fd-3m): Sommerfeld coefficient 28.3 mJ/(K²·mol of atoms)."], "notes_on_the_results": {"notes": ["The crystal's structure is within 0.1 Å of space group I-4m2.", "The crystal's relaxation began in space group F-43m with 6 atoms in the primitive cell, and didn't keep that symmetry.", "Another structure of this formula, one from the Materials Project in space group F-43m, lies 11 meV per atom above the crystal.", "Against the structure on which the magnetic orders were first compared, the lowest one's relaxation strains the crystal by up to 8.1%."]}, "run_times": {"relaxation_and_ground_state": ["The learned potential PET-OMat, first guess at the structure, which DFT may not use (6 atoms): 8 s on 4 vCPUs (Intel Xeon).", "r²SCAN single point, 18 runs: from 6 s (6 atoms, 432 k-points, spin-polarised, light settings) to 2.2 min (12 atoms, 490 k-points, spin-polarised) on 4 vCPUs, summing to 12 min.", "r²SCAN single point, 5 runs (spin-polarised): from 14 s (12 atoms, 216 k-points, light settings) to 37 s (12 atoms, 500 k-points) on 16 vCPUs (AMD EPYC), summing to 1.9 min.", "r²SCAN relaxation, 6 runs (spin-polarised): from 29 s (6 atoms, 7×7×7 k-mesh, 7 steps) to 4.4 min (12 atoms, 245 k-points, 9 steps) on 4 vCPUs, summing to 15 min.", "r²SCAN relaxation, 2 runs (6 atoms, 7×7×7 k-mesh, spin-polarised): 15 s (7 steps) and 19 s (8 steps) on 16 vCPUs (AMD EPYC).", "r²SCAN single point with band energies (12 atoms, 500 k-points, bands at 188 k-points, spin-polarised): 7.3 min on 4 vCPUs (Intel Xeon Platinum 8175M).", "r²SCAN single point with density of states (12 atoms, 108 k-points, 864-point k-mesh for the density of states, spin-polarised): 2.2 min on 4 vCPUs (Intel Xeon Platinum 8488C).", "r²SCAN+SOC single point with density of states (12 atoms, 108 k-points, 864-point k-mesh for the density of states): 4.0 min on 4 vCPUs (Intel Xeon Platinum 8488C).", "Together these used 3.3 vCPU-hours."]}}